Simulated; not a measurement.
{"formula": "La4As3Se", "space_group": "I4/mmm", "property": "Bader charges", "method": {"name": "r²SCAN+rVV10, with Bader's analysis of the density", "program": "our DFT code", "known_error": "In our tests on over 100 crystals, our DFT code's and VASP's mean charges of an element differed by 0.01 e in the median, and by about 0.3 e at most, in perchlorates, where our DFT code's match a calculation with all the electrons."}, "notes": ["A Bader charge is not an oxidation state: in a salt it's usually smaller, and in an alloy it also counts how the atoms share the space.", "Our own script averages the atoms' charges, and gives any maximum of the density on a bond between two like atoms of a non-metal or metalloid to those atoms.", "Electrons between the atoms, as in an electride, count as an atom's unless the density has a maximum there."], "structure": {"cell": {"a": 6.149, "c": 12.294}, "sites": [["La", "4c", 0, 0.5, 0], ["La", "4e", 0, 0, 0.2465], ["As", "2a", 0, 0, 0], ["As", "4d", 0, 0.5, 0.25], ["Se", "2b", 0, 0, 0.5]], "relaxed_in": "r²SCAN+rVV10", "starting_structure": "a calculated one from the Alexandria database"}, "values": {"mean_charges_e": {"La": 1.65, "As": -1.73, "Se": -1.41}, "mean_basin_volumes_Å3": {"La": 23.1, "As": 35.6, "Se": 33.4}}, "ground_state": {"method": "r²SCAN+rVV10", "program": "our DFT code", "energy_above_hull_meV_per_atom": 1, "magnetic_order": "none"}, "run_times": {"this_property": ["Our DFT code, r²SCAN+rVV10 single point with Bader charges (8 atoms, 392 k-points): 29 s on 4 vCPUs (AMD EPYC)."]}}